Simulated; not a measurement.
{"formula": "C8H8CuN4NaO2Se4", "space_group": "P2_1/c", "property": "Bader charges", "method": {"name": "r²SCAN+rVV10, with Bader's analysis of the density", "program": "our DFT code", "known_error": "In our tests on over 100 crystals, our DFT code's and VASP's mean charges of an element differed by 0.01 e in the median, and by about 0.3 e at most, in perchlorates, where our DFT code's match a calculation with all the electrons."}, "notes": ["Sites are numbered by element in the order of the structure's list, and are given only where an element's atoms differ by 0.05 e or more.", "A Bader charge is not an oxidation state: in a salt it's usually smaller, and in an alloy it also counts how the atoms share the space.", "Our own script averages the atoms' charges, and gives any maximum of the density on a bond between two like atoms of a non-metal or metalloid to those atoms.", "The remaining notes are on the crystal's structure and ground state.", "r²SCAN+rVV10 puts Cu's and Ag's filled d levels too high, so such a compound's gap is typically 0.6 to 1.1 eV too narrow, and can close."], "structure": {"cell": {"a": 3.902, "b": 15.54, "c": 11.789, "beta": 92.2}, "sites": [["Na", "2a", 0, 0, 0], ["Cu", "2d", 0.5, 0, 0.5], ["C", "4e", -0.0131, 0.1881, 0.8699], ["C", "4e", 0.1021, 0.7431, 0.1998], ["C", "4e", 0.1881, 0.5951, 0.7692], ["C", "4e", 0.2988, 0.6651, 0.8375], ["O", "4e", 0.4204, 0.5857, 0.4107], ["N", "4e", 0.0538, 0.6064, 0.6652], ["N", "4e", 0.2483, 0.7457, 0.8034], ["H", "4e", 0.0628, 0.6775, 0.1716], ["H", "4e", 0.0935, 0.1982, 0.9552], ["H", "4e", 0.3729, 0.6459, 0.3901], ["H", "4e", 0.4669, 0.5605, 0.3371], ["Se", "4e", 0.2178, 0.018, 0.3268], ["Se", "4e", 0.4708, 0.1467, 0.522]], "relaxed_in": "r²SCAN+rVV10", "starting_structure": "a measured one from the Crystallography Open Database"}, "values": {"mean_charges_e": {"Na": 0.9, "Cu": 0.51, "C": 0.47, "O": -1.25, "N": -1.3, "H": 0.34, "Se": -0.04}, "charges_of_unlike_sites_e": {"C1": 0.52, "C2": 0.53, "C3": 0.42, "C4": 0.41, "H1": 0.08, "H2": 0.08, "H3": 0.61, "H4": 0.57}, "mean_basin_volumes_Å3": {"Na": 9.6, "Cu": 13.3, "C": 9.3, "O": 22.2, "N": 16.7, "H": 4.3, "Se": 28.5}}, "ground_state": {"method": "r²SCAN+rVV10", "program": "our DFT code", "energy_above_hull_meV_per_atom": 222, "magnetic_order": "none"}, "run_times": {"this_property": ["Our DFT code, r²SCAN+rVV10 single point with Bader charges (56 atoms, 60 k-points): 55 s on 16 vCPUs (AMD EPYC)."]}}